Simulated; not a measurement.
{"formula": "Sr5(PO4)3Cl", "space_group": "P6_3/m", "property": "infrared spectrum", "method": {"name": "r²SCAN, from the harmonic vibrations at Γ and the Born charges", "program": "dft", "known_error": "In our tests of r²SCAN on 200 measured infrared and Raman lines of 41 crystals, half of the frequencies were within 1.6% and nine in ten within 7%, soft ones worst, but no intensity was compared with a measurement."}, "notes": ["By symmetry, the optical modes are 12Ag + 8E1g + 12E2g, seen in Raman spectra alone; 8Au + 12E1u, seen in infrared spectra alone; and 8Bg + 13Bu + 9E2u, seen in neither.", "Only a few kinds of bond are examined in naming a mode's motion, so it may also stretch others.", "The lines are at their harmonic, transverse frequencies. Stability away from Γ wasn't calculated. Intensities are areas, averaged over directions and for a mole of the formula as it's written. A relative one has the largest as 100, and is null where symmetry forbids the line. Brackets give the direction of the field that is absorbed. Only the main shares of the kinetic energy are given.", "The remaining notes are on the crystal's structure and ground state.", "The gap in r²SCAN is typically 20 to 30% too narrow, by our tests."], "values": {"infrared_active_lines": 20, "strongest_line_cm-1": 1015, "its_intensity_km_per_mol": 4636, "total_intensity_km_per_mol": 11839, "highest_polar_longitudinal_frequency_cm-1": 1102, "lines": [{"frequency_cm-1": 70, "symmetry": "E1g", "relative_intensity": null, "raman_active": true, "kinetic_energy": "Sr 55%, O 42%"}, {"frequency_cm-1": 78, "symmetry": "E1u (⊥ c)", "relative_intensity": 2, "raman_active": false, "kinetic_energy": "Sr 58%, O 26%"}, {"frequency_cm-1": 79, "symmetry": "Au (∥ c)", "relative_intensity": 0, "raman_active": false, "kinetic_energy": "Cl 65%, O 28%"}, {"frequency_cm-1": 82, "symmetry": "E2g", "relative_intensity": null, "raman_active": true, "kinetic_energy": "Sr 77%, O 21%"}, {"frequency_cm-1": 86, "symmetry": "E2u", "relative_intensity": null, "raman_active": false, "kinetic_energy": "Sr 53%, O 35%"}, {"frequency_cm-1": 90, "symmetry": "Bg", "relative_intensity": null, "raman_active": false, "kinetic_energy": "Sr 51%, O 49%"}, {"frequency_cm-1": 97, "symmetry": "E1g", "relative_intensity": null, "raman_active": true, "kinetic_energy": "Sr 72%, O 19%"}, {"frequency_cm-1": 99, "symmetry": "Ag", "relative_intensity": null, "raman_active": true, "kinetic_energy": "Sr 92%"}, {"frequency_cm-1": 101, "symmetry": "Bu", "relative_intensity": null, "raman_active": false, "kinetic_energy": "Sr 74%, O 16%"}, {"frequency_cm-1": 103, "symmetry": "E2g", "relative_intensity": null, "raman_active": true, "kinetic_energy": "Sr 87%"}, {"frequency_cm-1": 106, "symmetry": "E2u", "relative_intensity": null, "raman_active": false, "kinetic_energy": "Sr 75%, O 16%"}, {"frequency_cm-1": 120, "symmetry": "Au (∥ c)", "relative_intensity": 0, "raman_active": false, "kinetic_energy": "Sr 69%, O 30%"}, {"frequency_cm-1": 120, "symmetry": "Bg", "relative_intensity": null, "raman_active": false, "kinetic_energy": "Sr 64%, O 30%"}, {"frequency_cm-1": 121, "symmetry": "Bu", "relative_intensity": null, "raman_active": false, "kinetic_energy": "Sr 73%, O 23%"}, {"frequency_cm-1": 125, "symmetry": "E1u (⊥ c)", "relative_intensity": 11, "raman_active": false, "kinetic_energy": "Sr 68%, O 23%"}, {"frequency_cm-1": 133, "symmetry": "Bu", "relative_intensity": null, "raman_active": false, "kinetic_energy": "O 46%, Sr 40%"}, {"frequency_cm-1": 135, "symmetry": "Ag", "relative_intensity": null, "raman_active": true, "kinetic_energy": "Sr 48%, O 39%"}, {"frequency_cm-1": 143, "symmetry": "Au (∥ c)", "relative_intensity": 4, "raman_active": false, "kinetic_energy": "O 43%, Cl 29%, Sr 28%"}, {"frequency_cm-1": 144, "symmetry": "E1g", "relative_intensity": null, "raman_active": true, "kinetic_energy": "O 56%, Sr 42%"}, {"frequency_cm-1": 145, "symmetry": "E2g", "relative_intensity": null, "raman_active": true, "kinetic_energy": "O 57%, Sr 22%, P 22%", "motion": "shifts PO₄ groups"}, {"frequency_cm-1": 147, "symmetry": "E2u", "relative_intensity": null, "raman_active": false, "kinetic_energy": "Sr 43%, O 28%, Cl 28%"}, {"frequency_cm-1": 161, "symmetry": "E1u (⊥ c)", "relative_intensity": 15, "raman_active": false, "kinetic_energy": "Sr 69%, O 20%"}, {"frequency_cm-1": 161, "symmetry": "Ag", "relative_intensity": null, "raman_active": true, "kinetic_energy": "O 68%, P 19%", "motion": "shifts PO₄ groups"}, {"frequency_cm-1": 162, "symmetry": "E2g", "relative_intensity": null, "raman_active": true, "kinetic_energy": "O 57%, Sr 33%"}, {"frequency_cm-1": 176, "symmetry": "E1u (⊥ c)", "relative_intensity": 2, "raman_active": false, "kinetic_energy": "O 49%, Sr 20%, Cl 18%"}, {"frequency_cm-1": 177, "symmetry": "Ag", "relative_intensity": null, "raman_active": true, "kinetic_energy": "Sr 84%"}, {"frequency_cm-1": 177, "symmetry": "Bg", "relative_intensity": null, "raman_active": false, "kinetic_energy": "Sr 59%, O 40%"}, {"frequency_cm-1": 179, "symmetry": "E2u", "relative_intensity": null, "raman_active": false, "kinetic_energy": "O 47%, Cl 26%"}, {"frequency_cm-1": 181, "symmetry": "Bu", "relative_intensity": null, "raman_active": false, "kinetic_energy": "Cl 84%"}, {"frequency_cm-1": 186, "symmetry": "E2g", "relative_intensity": null, "raman_active": true, "kinetic_energy": "Sr 65%, O 26%"}, {"frequency_cm-1": 188, "symmetry": "E1g", "relative_intensity": null, "raman_active": true, "kinetic_energy": "O 66%, Sr 21%"}, {"frequency_cm-1": 202, "symmetry": "E1u (⊥ c)", "relative_intensity": 5, "raman_active": false, "kinetic_energy": "Cl 46%, O 32%"}, {"frequency_cm-1": 210, "symmetry": "Bu", "relative_intensity": null, "raman_active": false, "kinetic_energy": "O 64%, P 26%", "motion": "shifts PO₄ groups"}, {"frequency_cm-1": 211, "symmetry": "Ag", "relative_intensity": null, "raman_active": true, "kinetic_energy": "O 49%, Sr 40%"}, {"frequency_cm-1": 211, "symmetry": "E2u", "relative_intensity": null, "raman_active": false, "kinetic_energy": "O 64%, Cl 32%", "motion": "turns PO₄ groups"}, {"frequency_cm-1": 212, "symmetry": "Au (∥ c)", "relative_intensity": 14, "raman_active": false, "kinetic_energy": "O 49%, Sr 36%, P 16%"}, {"frequency_cm-1": 215, "symmetry": "Bu", "relative_intensity": null, "raman_active": false, "kinetic_energy": "Sr 87%"}, {"frequency_cm-1": 218, "symmetry": "Bg", "relative_intensity": null, "raman_active": false, "kinetic_energy": "O 58%, P 32%", "motion": "shifts PO₄ groups"}, {"frequency_cm-1": 229, "symmetry": "Au (∥ c)", "relative_intensity": 1, "raman_active": false, "kinetic_energy": "O 93%", "motion": "turns PO₄ groups"}, {"frequency_cm-1": 231, "symmetry": "Bg", "relative_intensity": null, "raman_active": false, "kinetic_energy": "O 85%", "motion": "turns PO₄ groups"}, {"frequency_cm-1": 232, "symmetry": "E2u", "relative_intensity": null, "raman_active": false, "kinetic_energy": "O 78%", "motion": "turns PO₄ groups"}, {"frequency_cm-1": 235, "symmetry": "Bu", "relative_intensity": null, "raman_active": false, "kinetic_energy": "O 68%, P 17%"}, {"frequency_cm-1": 236, "symmetry": "Ag", "relative_intensity": null, "raman_active": true, "kinetic_energy": "O 67%, Sr 20%"}, {"frequency_cm-1": 237, "symmetry": "E1g", "relative_intensity": null, "raman_active": true, "kinetic_energy": "O 82%", "motion": "turns PO₄ groups"}, {"frequency_cm-1": 239, "symmetry": "E2g", "relative_intensity": null, "raman_active": true, "kinetic_energy": "O 67%, P 19%"}, {"frequency_cm-1": 251, "symmetry": "E1u (⊥ c)", "relative_intensity": 6, "raman_active": false, "kinetic_energy": "O 63%"}, {"frequency_cm-1": 411, "symmetry": "Bg", "relative_intensity": null, "raman_active": false, "kinetic_energy": "O 99%", "motion": "bends PO₄ groups"}, {"frequency_cm-1": 414, "symmetry": "E1g", "relative_intensity": null, "raman_active": true, "kinetic_energy": "O 100%", "motion": "bends PO₄ groups"}, {"frequency_cm-1": 419, "symmetry": "E2u", "relative_intensity": null, "raman_active": false, "kinetic_energy": "O 100%", "motion": "bends PO₄ groups"}, {"frequency_cm-1": 428, "symmetry": "E2g", "relative_intensity": null, "raman_active": true, "kinetic_energy": "O 99%", "motion": "bends PO₄ groups"}, {"frequency_cm-1": 430, "symmetry": "Ag", "relative_intensity": null, "raman_active": true, "kinetic_energy": "O 98%", "motion": "bends PO₄ groups"}, {"frequency_cm-1": 442, "symmetry": "E1u (⊥ c)", "relative_intensity": 0, "raman_active": false, "kinetic_energy": "O 99%", "motion": "bends PO₄ groups"}, {"frequency_cm-1": 452, "symmetry": "Au (∥ c)", "relative_intensity": 0, "raman_active": false, "kinetic_energy": "O 100%", "motion": "bends PO₄ groups"}, {"frequency_cm-1": 454, "symmetry": "Bu", "relative_intensity": null, "raman_active": false, "kinetic_energy": "O 98%", "motion": "bends PO₄ groups"}, {"frequency_cm-1": 549, "symmetry": "E2u", "relative_intensity": null, "raman_active": false, "kinetic_energy": "O 75%, P 24%", "motion": "bends PO₄ groups"}, {"frequency_cm-1": 550, "symmetry": "Au (∥ c)", "relative_intensity": 9, "raman_active": false, "kinetic_energy": "O 74%, P 26%", "motion": "bends PO₄ groups"}, {"frequency_cm-1": 555, "symmetry": "E1u (⊥ c)", "relative_intensity": 7, "raman_active": false, "kinetic_energy": "O 74%, P 25%", "motion": "bends PO₄ groups"}, {"frequency_cm-1": 560, "symmetry": "Bu", "relative_intensity": null, "raman_active": false, "kinetic_energy": "O 72%, P 28%", "motion": "bends PO₄ groups"}, {"frequency_cm-1": 562, "symmetry": "E2g", "relative_intensity": null, "raman_active": true, "kinetic_energy": "O 73%, P 27%", "motion": "bends PO₄ groups"}, {"frequency_cm-1": 569, "symmetry": "Ag", "relative_intensity": null, "raman_active": true, "kinetic_energy": "O 76%, P 23%", "motion": "bends PO₄ groups"}, {"frequency_cm-1": 573, "symmetry": "E1g", "relative_intensity": null, "raman_active": true, "kinetic_energy": "O 78%, P 22%", "motion": "bends PO₄ groups"}, {"frequency_cm-1": 584, "symmetry": "E1u (⊥ c)", "relative_intensity": 11, "raman_active": false, "kinetic_energy": "O 76%, P 24%", "motion": "bends PO₄ groups"}, {"frequency_cm-1": 585, "symmetry": "Bg", "relative_intensity": null, "raman_active": false, "kinetic_energy": "O 82%, P 17%", "motion": "bends PO₄ groups"}, {"frequency_cm-1": 591, "symmetry": "Ag", "relative_intensity": null, "raman_active": true, "kinetic_energy": "O 76%, P 23%", "motion": "bends PO₄ groups"}, {"frequency_cm-1": 594, "symmetry": "E2g", "relative_intensity": null, "raman_active": true, "kinetic_energy": "O 78%, P 21%", "motion": "bends PO₄ groups"}, {"frequency_cm-1": 594, "symmetry": "Bu", "relative_intensity": null, "raman_active": false, "kinetic_energy": "O 82%, P 17%", "motion": "bends PO₄ groups"}, {"frequency_cm-1": 943, "symmetry": "Bu", "relative_intensity": null, "raman_active": false, "kinetic_energy": "O 99%", "motion": "stretches P–O symmetrically"}, {"frequency_cm-1": 944, "symmetry": "E1u (⊥ c)", "relative_intensity": 4, "raman_active": false, "kinetic_energy": "O 99%", "motion": "stretches P–O symmetrically"}, {"frequency_cm-1": 944, "symmetry": "Ag", "relative_intensity": null, "raman_active": true, "kinetic_energy": "O 99%", "motion": "stretches P–O symmetrically"}, {"frequency_cm-1": 945, "symmetry": "E2g", "relative_intensity": null, "raman_active": true, "kinetic_energy": "O 99%", "motion": "stretches P–O symmetrically"}, {"frequency_cm-1": 1013, "symmetry": "E2g", "relative_intensity": null, "raman_active": true, "kinetic_energy": "O 58%, P 42%", "motion": "stretches P–O antisymmetrically"}, {"frequency_cm-1": 1015, "symmetry": "E1u (⊥ c)", "relative_intensity": 100, "raman_active": false, "kinetic_energy": "O 57%, P 43%", "motion": "stretches P–O antisymmetrically"}, {"frequency_cm-1": 1022, "symmetry": "Au (∥ c)", "relative_intensity": 54, "raman_active": false, "kinetic_energy": "O 58%, P 42%", "motion": "stretches P–O antisymmetrically"}, {"frequency_cm-1": 1022, "symmetry": "Ag", "relative_intensity": null, "raman_active": true, "kinetic_energy": "O 57%, P 43%", "motion": "stretches P–O antisymmetrically"}, {"frequency_cm-1": 1025, "symmetry": "Bu", "relative_intensity": null, "raman_active": false, "kinetic_energy": "O 58%, P 42%", "motion": "stretches P–O antisymmetrically"}, {"frequency_cm-1": 1031, "symmetry": "E1g", "relative_intensity": null, "raman_active": true, "kinetic_energy": "O 57%, P 43%", "motion": "stretches P–O antisymmetrically"}, {"frequency_cm-1": 1034, "symmetry": "E2u", "relative_intensity": null, "raman_active": false, "kinetic_energy": "O 57%, P 43%", "motion": "stretches P–O antisymmetrically"}, {"frequency_cm-1": 1037, "symmetry": "E2g", "relative_intensity": null, "raman_active": true, "kinetic_energy": "O 57%, P 43%", "motion": "stretches P–O antisymmetrically"}, {"frequency_cm-1": 1048, "symmetry": "Ag", "relative_intensity": null, "raman_active": true, "kinetic_energy": "O 57%, P 43%", "motion": "stretches P–O antisymmetrically"}, {"frequency_cm-1": 1053, "symmetry": "Bg", "relative_intensity": null, "raman_active": false, "kinetic_energy": "O 56%, P 44%", "motion": "stretches P–O antisymmetrically"}, {"frequency_cm-1": 1062, "symmetry": "E1u (⊥ c)", "relative_intensity": 11, "raman_active": false, "kinetic_energy": "O 56%, P 44%", "motion": "stretches P–O antisymmetrically"}, {"frequency_cm-1": 1102, "symmetry": "Bu", "relative_intensity": null, "raman_active": false, "kinetic_energy": "O 55%, P 44%", "motion": "stretches P–O antisymmetrically"}]}, "structure": {"cell": {"a": 9.898, "c": 7.191}, "sites": [["Sr", "4f", "1/3", "2/3", 0.0012], ["Sr", "6h", 0.008, 0.2572, 0.25], ["P", "6h", 0.4073, 0.3721, 0.25], ["O", "6h", 0.1435, 0.6622, 0.25], ["O", "6h", 0.533, 0.1209, 0.25], ["O", "12i", 0.0894, 0.3561, 0.5763], ["Cl", "2b", 0, 0, 0]], "relaxed_in": "r²SCAN", "starting_structure": "a measured one from the Crystallography Open Database"}, "ground_state": {"method": "r²SCAN", "program": "dft", "energy_above_hull_meV_per_atom": 0, "magnetic_order": "none"}, "notes_on_the_results": {"notes": ["The Born charges, as means over directions and each element's atoms, are 2.52 for Sr, 3.31 for P, −1.78 for O and −1.20 for Cl. A line's dipole needn't follow from the mean Born charges, since their principal values run from −2.69 to −1.31 for O."]}, "run_times": {"this_property": ["r²SCAN DFPT Γ-point phonons, permittivity and Born charges with their ground state (42 atoms, 36 k-points, further k-points of its own for the field's response): 2.7 min on 16 vCPUs (Intel Xeon)."]}}